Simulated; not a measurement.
{"formula": "BiSbTe3", "space_group": "R3m", "property": "self-trapping of a carrier as a small polaron", "of": {"carrier": "electron"}, "method": {"name": "r²SCAN+rVV10 supercell at one k-point, searched from several distortions in PBEsol, with the carrier's self-interaction avoided by taking its energy from an orbital of the distorted, neutral cell and its forces from a run with a twentieth of it", "program": "VASP 6.6.1, with our DFT code for the permittivities", "known_error": "In 34 cases in oxides and halides, of which only three were free holes, it agreed with measurement on whether a carrier traps itself."}, "notes": ["A starting distortion around a single atom was calculated for Bi and Sb, and for no other element.", "Only a few of the crystal's bonds and sites were distorted, so a trap elsewhere isn't ruled out.", "The values leave out spin–orbit coupling.", "The remaining notes are on the crystal's structure and ground state.", "Without spin–orbit coupling, the gap in r²SCAN+rVV10 of a compound of Pb, Bi or Po can be far wider than the real one, as it is in PbTe and Bi₂Te₃.", "With spin–orbit coupling a gap in r²SCAN+rVV10 is usually too narrow, so it needn't be nearer the real one than the gap without."], "structure": {"cell": {"a": 4.338, "c": 31.251}, "sites": [["Bi", "3a", 0, 0, 0], ["Sb", "3a", 0, 0, 0.2046], ["Te", "3a", 0, 0, 0.3893], ["Te", "3a", 0, 0, 0.6006], ["Te", "3a", 0, 0, 0.8181]], "relaxed_in": "r²SCAN+rVV10", "starting_structure": "a calculated one from the Materials Project"}, "values": {"trapping_energy_eV": 0.0}, "ground_state": {"method": "r²SCAN+rVV10", "program": "our DFT code", "energy_above_hull_meV_per_atom": 2, "magnetic_order": "none"}, "notes_on_the_results": {"notes": ["The supercell has 50 atoms, and its images lie 11.5 Å apart. In that cell, at one mean-value k-point, away from Γ, VASP relaxed four starting distortions with PBEsol, in which none bound the electron, and then the likeliest of them with r²SCAN+rVV10. In r²SCAN+rVV10, at that k-point, the undistorted cell's lowest empty orbital is 38% on Bi, 32% on Sb and 30% on Te, counting only what lies within spheres about the atoms, which would miss much of it if it is s-like.", "No self-trapped electron was found. From the likeliest starting structure it spread too far to count as localised in both functionals, even when the forces that it exerts on the atoms were artificially increased. So the trapping energy is given as 0. A large polaron, wider than the cell, isn't ruled out."]}, "run_times": {"this_property": ["Our DFT code, r²SCAN single point, 2 runs (5 atoms): 9 s (64 k-points) and 10 s (338 k-points) on 4 vCPUs.", "Our DFT code, r²SCAN single point with band energies, 3 runs (5 atoms, 144 k-points): from 8 s (bands at 14 k-points) to 15 s (bands at 88 k-points) on 4 vCPUs (AMD EPYC), summing to 31 s.", "Our DFT code, r²SCAN DFPT permittivity and Born charges with their ground state (5 atoms, 50 k-points): 2.5 min on 4 vCPUs (AMD EPYC).", "Our DFT code, r²SCAN DFPT Γ-point phonons with their ground state (5 atoms, 50 k-points): 6.8 min on 4 vCPUs (Intel Xeon 6975P-C)."]}}